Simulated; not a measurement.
{"step": "H in the N vacancy → the vacancy + H on a nearby anion, in a cell of charge +2", "site": "a vacancy of N", "place": "4.1 Å into the GaN from interface 1, the Ga face, (0001), of GaN under Al₂O₃", "stack": "Al₂O₃ on GaN(0001)", "series": ["the reactions of one N vacancy (at N93, a vacancy of N) in a stack of Al₂O₃ on GaN(0001), by the reagent", "the step H in the N vacancy → the vacancy + H on a nearby anion, in a cell of charge +2, at the N vacancy of GaN in a stack of Al₂O₃ on GaN(0001), by its depth at interface 1, the Ga face, (0001), of GaN under Al₂O₃"], "model": "The clean cell has 285 atoms and is 11.5 × 11.5 Å in the plane. It repeats 13 Å of GaN and 11 Å of amorphous Al₂O₃, with no vacuum. The cell is a periodic stack of 13 Å of GaN(0001), at its own r²SCAN lattice in the plane, and 11 Å of amorphous Al₂O₃, of about 3.2 g/cm³. The channel's two faces have 14 Ga–O, 12 N–Al, 3 N–H and 1 Ga–H bonds. The film has just enough oxygen to close every shell. The learned potentials NEP89 and PET-MAD melted the film and cooled it over about 110 ps, with restraints that kept the faces' chosen bonds, the layers and a small dipole, and hindered its crystallising. It was chosen from several such quenches for a clean gap and a weak field in the channel, in r²SCAN. r²SCAN made and undid 24 defects in it, to let it settle, and relaxed its atoms and its period. A real interface has many local structures, and this is only one model. The disorder of so small a cell leaves a built-in field of about 0.9 V/nm in the film, in HSE06, which shifts its levels with depth. The Al₂O₃ has partly ordered, following the crystal, with its O in five planes, so it is no true glass, though its band edges are taken as the glass's.", "method": "Plane-wave PAW DFT in our DFT code, with waves that fade out about a cutoff of 510 eV and end at 561, the one k-point (¼, ¼, ¼) and 0.01 eV of Gaussian smearing. A model of springs sketched routes for this step, with its possible partners and the sides from which they meet. A learned potential followed those, and proposed 4 routes. The meta-GGA r²SCAN took a single point at each one's top, and relaxed the ends of each, with all atoms free in a fixed lattice. It ran a climbing-image nudged elastic band of five inner images on 3 of them, and the one with about the lowest top is given, with a preference for the named bonds and for low ends. The screened hybrid HSE06 then relaxed that route's ends and band again. The values in the double range-separated hybrid HISS are single points on HSE06's structures. A charge's periodic images are removed by this study's own solution of Komsa and Pasquarello's model for layered dielectrics. A band edge is the bulk's in the same functional, lined up by the potential in its layer. Every functional's start, top and end were solved with a search for lower electronic states. This is one step at one site of one model, and another mechanism can be lower. The energies have no vibrations, tunnelling or temperature.", "known_errors": "Against 10 measured activation energies of H₂'s reaction with dangling bonds and of the H's loss, with zero-point terms, HSE06 was 0.35 eV off on average (16% of their size). That missed our marks, but beat predicting no change between like cases. The others' mean misses were: HISS 0.36 eV (17%), r²SCAN 0.39 eV (18%). At the Si and Ge of a channel, its barriers counted from H₂ in the gas were on average 0.33 eV too low (21%), and its energies to free an H atom 0.48 eV too high (18%). Some of the measured barriers count from H₂ dissolved in the oxide, which could move that first error by 0.1 eV (6%) either way. Those are all in Si, SiGe, SiC or SiO₂, and no other material's, passivant's or step's energy was checked. In 162 cases drawn at random, a wider search from another seed found a top over 0.1 eV lower in r²SCAN for 11, by up to 1.05 eV (65% of its barrier). In 124 cases, VASP's r²SCAN barrier on the same structures differed by 0.01 eV on average (0.9%).", "notes": ["In r²SCAN another route's end, with the products placed otherwise, lies 0.54 eV under this one's, so the barrier from there is that much higher."], "conventions": "The reaction energy is the end's less the start's. Each is this route's own local minimum, with the reactants or the products side by side, and their lowest form can lie well under it. Atoms keep their numbers in the clean stack, but for added ones and the site's own H, which follow those, and z runs across the layers. Each near atom is given in one periodic image, so a bond may cross the cell's edge. An IAO charge is an atom's charge in our DFT code's intrinsic atomic orbitals. This thin cell's gap is wider than the bulk's, so it can hold a carrier on atoms that it would leave in a thick layer.", "bonds_in_HSE06": {"formed": ["N103–H286"]}, "barrier_eV": {"HSE06": 2.32, "HISS": 2.6, "r²SCAN": 2.27}, "reverse_barrier_eV": {"HSE06": 1.03, "HISS": 1.13, "r²SCAN": 0.92}, "reaction_energy_eV": {"HSE06": 1.29, "HISS": 1.47, "r²SCAN": 1.35}, "agreement_of_the_functionals": {"spread_of_the_barrier": "0.33 eV, or 14% of HSE06's barrier", "all_give_the_reaction_energy_one_sign": true}, "paths": {"HSE06": {"distance_along_it_angstrom": [0.0, 0.67, 1.32, 1.45, 1.95, 2.44, 3.01], "uncorrected_energy_eV": [0.0, 0.14, 0.97, 1.25, 2.31, 1.42, 1.28], "lengths_angstrom": {"N103–H286": [3.31, 2.79, 2.2, 2.08, 1.49, 1.04, 1.03], "Ga118–H286": [2.36, 1.94, 1.78, 1.76, 1.74, 1.95, 2.23]}}, "r²SCAN": {"distance_along_it_angstrom": [0.0, 0.47, 0.99, 1.55, 2.01, 2.56, 3.07], "uncorrected_energy_eV": [0.0, 0.04, 0.33, 1.37, 2.26, 1.43, 1.34], "lengths_angstrom": {"N103–H286": [3.34, 2.96, 2.56, 2.02, 1.49, 1.04, 1.03], "Ga118–H286": [2.41, 1.98, 1.84, 1.72, 1.73, 1.98, 2.23]}}}, "hydrogen's_vibrations_in_r²SCAN": {"moving_atoms_with_all_others_held": ["H286"], "harmonic_modes_per_cm": {"start": [670, 756, 783], "top": ["1397i", 787, 1422], "end": [754, 943, 3140]}, "zero_point_energy_to_add_eV": {"barrier": {"H": 0.0, "D": 0.0}, "reverse_barrier": {"H": -0.163, "D": -0.115}, "reaction_energy": {"H": 0.163, "D": 0.115}}}, "rates": {"about": "Estimates as (kT/h) exp(−barrier/kT), with any zero-point term above, and with no entropy or tunnelling. They are for atoms that already lie as at that end, so the supply of a reactant isn't in them. A barrier under 0.15 eV has none, nor has a path with no top between its ends, or an end that is held or that lies over a dip. The isotope ratio is from the harmonic partition functions of the modes above. An error of 0.1 eV is a factor of 18 at 125 °C, and of 6 at 400 °C.", "forward at 125 °C": {"log10_per_second": {"HSE06": -16.4, "HISS": -20.0, "r²SCAN": -15.8}, "spread_in_decades": 4.2, "rate_over_that_with_D_for_every_moving_H": 1.2}, "forward at 400 °C": {"log10_per_second": {"HSE06": -4.2, "HISS": -6.3, "r²SCAN": -3.8}, "spread_in_decades": 2.5, "rate_over_that_with_D_for_every_moving_H": 1.3}, "reverse at 125 °C": {"log10_per_second": {"HSE06": 1.9, "HISS": 0.7, "r²SCAN": 3.3}, "spread_in_decades": 2.6, "rate_over_that_with_D_for_every_moving_H": 4.2}, "reverse at 400 °C": {"log10_per_second": {"HSE06": 6.7, "HISS": 5.9, "r²SCAN": 7.5}, "spread_in_decades": 1.6, "rate_over_that_with_D_for_every_moving_H": 2.4}}, "electrons_in_HSE06": {"gap of GaN, eV": 3.21, "start": {"iao_charges": {"H286": -0.17, "Ga108": 0.81, "Ga109": 0.81, "Ga118": 0.86, "Ga78": 0.88, "N103": -0.84}, "localised orbitals over the valence edge of GaN": [{"eV": 3.19, "spin": "both", "filling": 0.0, "largest_shares": {"H286": 0.12, "Ga118": 0.1, "Ga109": 0.08, "N103": 0.04}}]}, "top": {"iao_charges": {"H286": 0.16, "Ga108": 0.69, "Ga109": 0.82, "Ga118": 0.72, "Ga78": 0.78, "N103": -0.82}, "localised orbitals over the valence edge of GaN": [{"eV": -0.48, "spin": "both", "filling": 1.0, "largest_shares": {"H286": 0.15, "N103": 0.14, "Ga108": 0.07, "Ga118": 0.06}}, {"eV": 2.41, "spin": "both", "filling": 0.0, "largest_shares": {"Ga109": 0.23, "H286": 0.15, "N103": 0.1, "N97": 0.05}}]}, "end": {"iao_charges": {"H286": 0.3, "Ga108": 0.7, "Ga109": 0.68, "Ga118": 0.67, "Ga78": 0.77, "N103": -0.83}, "localised orbitals over the valence edge of GaN": [{"eV": -0.54, "spin": "both", "filling": 1.0, "largest_shares": {"Ga118": 0.13, "Ga109": 0.12, "Ga108": 0.1, "Ga78": 0.07}}, {"eV": 3.02, "spin": "both", "filling": 0.0, "largest_shares": {"Ga78": 0.19, "Ga118": 0.14, "Ga109": 0.07, "N63": 0.06}}]}}, "ends_in_HSE06": {"start": [{"atom": "H286", "bonds_angstrom": {}}, {"atom": "Ga108", "bonds_angstrom": {"N96": 1.894, "N92": 1.896, "N123": 1.907}, "bond_angles_degrees": [112.7, 114.7, 115.5]}, {"atom": "Ga109", "bonds_angstrom": {"N94": 1.895, "N97": 1.899, "N124": 1.923}, "bond_angles_degrees": [113.0, 114.6, 115.1]}, {"atom": "Ga118", "bonds_angstrom": {"N104": 1.873, "N103": 1.883, "N133": 1.892}, "bond_angles_degrees": [116.2, 117.3, 117.3]}, {"atom": "Ga78", "bonds_angstrom": {"N64": 1.872, "N73": 1.873, "N63": 1.873}, "bond_angles_degrees": [117.7, 118.0, 118.7]}, {"atom": "N103", "bonds_angstrom": {"Ga118": 1.883, "Ga106": 1.968, "Ga88": 1.974, "Ga115": 1.987}, "bond_angles_degrees": [99.9, 107.1, 108.5, 111.8, 114.0, 114.4]}], "end": [{"atom": "H286", "bonds_angstrom": {"N103": 1.028}}, {"atom": "Ga108", "bonds_angstrom": {"N96": 1.921, "N123": 1.929, "N92": 1.933}, "bond_angles_degrees": [110.1, 111.7, 112.5]}, {"atom": "Ga109", "bonds_angstrom": {"N94": 1.926, "N97": 1.933, "N124": 1.958}, "bond_angles_degrees": [109.3, 110.7, 111.5]}, {"atom": "Ga118", "bonds_angstrom": {"N104": 1.9, "N133": 1.924, "N103": 1.996}, "bond_angles_degrees": [108.7, 109.9, 114.8]}, {"atom": "Ga78", "bonds_angstrom": {"N64": 1.894, "N63": 1.901, "N73": 1.906}, "bond_angles_degrees": [113.5, 113.9, 114.8]}, {"atom": "N103", "bonds_angstrom": {"H286": 1.028, "Ga118": 1.996, "Ga115": 2.181}, "bond_angles_degrees": [89.0, 104.8, 166.2]}]}, "near_atoms_in_HSE06_angstrom": {"start": {"H286": [0.98, 1.44, 0.35], "N103": [-1.33, -0.92, 0.15], "Ga118": [-1.23, 0.8, 0.91], "Ga108": [2.31, 0.01, 0.82], "Ga106": [-0.04, -2.21, 0.87], "N92": [1.7, -1.65, 0.14], "Ga88": [-1.35, -0.92, -1.82], "Ga78": [0.85, 1.39, -2.21], "N73": [-0.93, 0.87, -2.45], "Ga77": [1.72, -1.69, -1.83], "N133": [-0.99, 0.87, 2.79], "N104": [-2.25, 2.15, 0.12], "N61": [-0.03, -2.18, -2.47], "N123": [2.22, 0.11, 2.72], "Ga115": [-3.15, -1.45, 0.75], "Ga138": [0.84, 1.35, 3.24], "Ga109": [1.34, 3.33, 0.86], "Ga148": [-1.39, -0.98, 3.41], "N96": [3.93, 0.65, 0.07], "N91": [-0.46, -3.96, 0.16], "N130": [-3.12, -1.41, 2.68], "N124": [1.32, 3.16, 2.77], "Ga119": [-1.8, 3.93, 0.82], "N94": [-0.04, 4.42, 0.15], "Ga116": [-4.06, 1.67, 0.78], "Ga149": [-2.35, 2.17, 3.53], "N97": [3.04, 3.7, 0.11]}, "top, those over 0.1 Å from the start": {"H286": [0.0, 0.0, 0.0], "N103": [-1.21, -0.86, 0.12], "Ga118": [-1.11, 0.96, 0.94], "Ga108": [2.21, 0.03, 0.77], "Ga78": [0.84, 1.36, -2.02]}, "end, those over 0.1 Å from the start": {"H286": [-0.24, -0.77, -0.29], "N103": [-1.18, -0.84, 0.13], "Ga118": [-0.94, 1.0, 0.87], "Ga108": [2.23, 0.09, 0.8], "Ga106": [0.03, -2.34, 0.98], "Ga88": [-1.42, -0.91, -1.99], "Ga78": [0.84, 1.39, -1.98], "Ga109": [1.3, 3.19, 0.81]}}, "other_routes_in_r²SCAN": ["Its top lies 0.04 eV over the given one's.", "Its top lies 0.06 eV over the given one's."], "run_times": ["r²SCAN relaxation in our DFT code (285 atoms): 92 s on 16 vCPUs (AMD EPYC).", "r²SCAN single point with a search for lower states in our DFT code, 4 runs (285 atoms): 141 to 628 s each on 16 vCPUs (AMD EPYC, AMD EPYC 9755, Intel Xeon).", "sketches of the reaction's routes from a model of springs: 5 s on 2 vCPUs (AMD EPYC).", "searches for saddles and their ends with a learned potential, and not DFT (285 atoms): 45 s on one shared H100.", "r²SCAN single point in our DFT code, 4 runs (285 atoms): 42 to 75 s each on 16 vCPUs (AMD EPYC).", "r²SCAN relaxation of a reaction's end in our DFT code, 7 runs (285 atoms): 86 to 360 s each on 16 vCPUs (AMD EPYC, Intel Xeon).", "r²SCAN relaxation of a reaction's end in our DFT code (285 atoms): 11 s on one H100.", "r²SCAN elastic band in our DFT code, 3 runs (285 atoms): 38 to 45 s each on one H100.", "HSE06 relaxation in our DFT code (285 atoms): 342 s on 16 vCPUs (AMD EPYC).", "HSE06 single point with a search for lower states in our DFT code (285 atoms): 611 s on 32 vCPUs (AMD EPYC).", "HSE06 relaxation of a reaction's end in our DFT code, 2 runs (285 atoms): 15 to 18 s each on one H100.", "HSE06 elastic band in our DFT code (285 atoms): 112 s on one H100.", "HSE06 single point with a search for lower states in our DFT code, 3 runs (285 atoms): 38 to 51 s each on one H100.", "HISS single point with a search for lower states in our DFT code, 3 runs (285 atoms): 54 to 68 s each on one H100.", "HISS single point with a search for lower states in our DFT code (285 atoms): 607 s on 32 vCPUs (AMD EPYC).", "r²SCAN displacements of hydrogen in our DFT code, 3 runs (285 atoms): 394 to 468 s each on 16 vCPUs (AMD EPYC 9755, Intel Xeon)."]}